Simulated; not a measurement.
{"formula": "La2Te4SeS", "space_group": "Amm2", "property": "lattice thermal conductivity", "of": {"temperature_K": 300}, "method": {"name": "the phonons' Boltzmann equation with three-phonon, four-phonon and isotope scattering but none by electrons, and wave-like tunnelling between branches, on forces from r²SCAN+rVV10", "program": "The DFT code, phono3py 4.13 and FourPhonon 1.3, with our own scripts for the force constants", "known_error": "In our test on six metals, against the lattice's part in published calculations that have the electrons' scattering, three came within 15% and three were about 2 to 4 times too high, and four carbides and nitrides that we checked for their high values were 4 to 9 times too high."}, "notes": ["Te and Se are ordered here on sites with like surroundings, over which a real sample may mix them at random. The conductivity is the ordered model's. Scattering by disorder is left out, so the disordered alloy's may be several times lower, above all where it mixes unlike masses.", "The conductivity is a mean over directions, for the perfect lattice as it is at 0 K, whether or not that survives to this temperature.", "The force constants were fitted to the forces in 178 randomly displaced supercells, without the long-range forces of Born charges, which need a gap.", "Across weak bonds the value is the least sure: in three layered crystals, other random supercells moved it by 11 to 24%, and the ratio of the best direction to the worst by up to 37%.", "The strongest bonds set the cubic forces' share, which says little of a loosely held atom.", "The carriers' medians are weighted by the heat that each mode carries, and that of the free path needn't be the product of the other two. These medians follow whichever modes still carry the heat, so more scattering can raise them.", "The carriers' speed along a direction is only its part that way, and the figures that name no direction are of the mean.", "Branches are counted from the lowest at each wavevector.", "The phonons' mesh has 1,350 wavevectors, and a listed mode's share of the heat is that of all its equivalent wavevectors together. The modes nearest Γ also stand for the longer waves that the mesh misses, so their shares, and those of the lowest frequencies, depend on the mesh.", "Tunnelling between branches is in the conductivity, and is left out of the shares of the heat and of the medians.", "An element's sites are numbered in the order in which the structure lists them.", "The heat capacity and the diffusivity too are the vibrations' alone.", "The supercells' electrons are smeared by 0.2 eV, which weakens any anomaly that comes from the Fermi surface.", "Wavevectors q are in the reciprocal axes of the conventional cell.", "The values leave out spin–orbit coupling."], "values": {"conductivity_W_per_m_K": 3.3, "conductivity_by_axis_W_per_m_K": {"a": 4.9, "b": 4.5, "c": 0.64}, "isotopically_pure_conductivity_W_per_m_K": 3.4, "conductivity_in_100_nm_grains_W_per_m_K": 2.8, "conductivity_by_axis_within_one_100_nm_grain_W_per_m_K": {"a": 4.2, "b": 3.8, "c": 0.35}, "frequency_below_which_heat_is_carried_in_100_nm_grains_cm-1": {"50%": 73, "90%": 123}, "percent_of_heat_by_the_lowest_three_branches_in_100_nm_grains": 34, "lattice_thermal_diffusivity_mm2_per_s": 2.4, "isochoric_heat_capacity_MJ_per_m3_K": 1.38, "heat_carriers": {"median_free_path_nm": 12, "median_speed_km_per_s": 1.9, "median_lifetime_ps": 5.7, "percent_of_heat_capacity_that_carries_half_the_heat": 6.0}, "heat_carriers_along_the_best_direction": {"median_speed_km_per_s": 1.6, "median_lifetime_ps": 5.6, "percent_of_heat_capacity_that_carries_half_the_heat": 4.5}, "heat_carriers_along_the_worst_direction": {"median_speed_km_per_s": 1.5, "median_lifetime_ps": 39, "percent_of_heat_capacity_that_carries_half_the_heat": 0.05}, "frequency_below_which_heat_is_carried_cm-1": {"50%": 67, "90%": 118}, "percent_of_heat_by_frequency_cm-1": {"0 to 20": 10, "20 to 40": 16, "40 to 60": 18, "60 to 80": 17, "80 to 100": 15, "100 to 120": 15, "120 to 140": 7, "over 140": 2}, "percent_of_heat_by_branch": {"1": 15, "2": 13, "3": 13, "4": 7, "5": 6, "6": 3, "7 to 24": 42}, "modes_that_carry_the_most_heat": [{"branch": 2, "at": "q = (1/15, 1/15, 1/3)", "equivalent_wavevectors": 8, "frequency_cm-1": 19, "speed_km_per_s": 2.1, "lifetime_ps": 56, "percent_of_heat": 1.3}, {"branch": 3, "at": "q = (1/15, 0, 1/3)", "equivalent_wavevectors": 4, "frequency_cm-1": 24, "speed_km_per_s": 3.9, "lifetime_ps": 26, "percent_of_heat": 1.1}, {"branch": 3, "at": "q = (0, 0, 1/3)", "equivalent_wavevectors": 2, "frequency_cm-1": 13, "speed_km_per_s": 3.0, "lifetime_ps": 89, "percent_of_heat": 1.1}, {"branch": 2, "at": "q = (1/15, 1/15, 0)", "equivalent_wavevectors": 4, "frequency_cm-1": 18, "speed_km_per_s": 2.2, "lifetime_ps": 72, "percent_of_heat": 1.1}, {"branch": 3, "at": "q = (0, 1/15, 1/3)", "equivalent_wavevectors": 4, "frequency_cm-1": 23, "speed_km_per_s": 3.7, "lifetime_ps": 27, "percent_of_heat": 1.0}, {"branch": 2, "at": "q = (0, 0, 1/3)", "equivalent_wavevectors": 2, "frequency_cm-1": 7, "speed_km_per_s": 1.5, "lifetime_ps": 260, "percent_of_heat": 0.8}, {"branch": 3, "at": "q = (1/15, 0, 0)", "equivalent_wavevectors": 2, "frequency_cm-1": 22, "speed_km_per_s": 4.2, "lifetime_ps": 25, "percent_of_heat": 0.8}, {"branch": 3, "at": "q = (0, 1/15, 0)", "equivalent_wavevectors": 2, "frequency_cm-1": 22, "speed_km_per_s": 4.1, "lifetime_ps": 24, "percent_of_heat": 0.7}], "heat_capacity_weighted_anharmonic_linewidth_percent_of_frequency": 1.6, "cubic_forces_at_classical_thermal_displacements_percent_of_harmonic": 18, "four_phonon_percent_of_heat_carrying_phonons_scattering": 11, "tunnelling_percent_of_conductivity": 4}, "structure": {"cell": {"a": 4.322, "b": 4.261, "c": 25.44}, "sites": [["La", "2a", 0, 0, 0], ["La", "2b", 0.5, 0, 0.3594], ["Te", "2a", 0, 0, 0.2528], ["Te", "2a", 0, 0, 0.6054], ["Te", "2b", 0.5, 0, 0.1054], ["Te", "2b", 0.5, 0, 0.7529], ["Se", "2a", 0, 0, 0.8829], ["S", "2b", 0.5, 0, 0.4749]], "relaxed_in": "r²SCAN+rVV10", "starting_structure": "a calculated one from the Open Quantum Materials Database"}, "ground_state": {"method": "r²SCAN+rVV10", "program": "dft", "energy_above_hull_meV_per_atom": 5, "magnetic_order": "none"}, "notes_on_the_results": {"notes": ["In r²SCAN+rVV10 the crystal has no gap, or one of under 0.1 eV. Heat that electrons carry, which is most of a good metal's, is left out, and so is their scattering of phonons. In our test, InAs, InSb and black phosphorus, whose calculated gaps are under 0.1 eV, came within 13% of their measured conductivities. Cu, TiC and θ-TaN came within 15% of the lattice's part in published calculations that have that scattering, but W was 4 times as high. Al was about 2 to 3.5 times as high as published even without it. TiN, HfN, TaC and NbC, which were checked for their high values, were 4 to 9 times as high as published lattice parts.", "The conductivity would be 15% higher without four-phonon scattering, and 6% lower in the relaxation-time approximation.", "Our own correction for the longest sound waves, which phono3py's mesh samples poorly, gives 5% of the conductivity.", "The grains' walls are taken to scatter every phonon. The conductivity in grains includes 0.15 W/(m K) of tunnelling, which was calculated again with the walls' scattering added to the modes' widths. The values by axis within one grain include tunnelling.", "Tunnelling isn't calculated again for the mean values without four-phonon scattering and with one isotope of each element, but is held at 0.15 W/(m K).", "By the fitted force constants, the lowest optical mode at Γ is 33 cm⁻¹, moving the atoms mostly along b, with 82% of its kinetic energy on Te (22% on Te3 and 22% on Te2) and 15% on La; and the lowest mode of the waves that double the cell, at the zone-boundary point q = (0, 0, 1), is 15 cm⁻¹, moving the atoms mostly along b, with 52% of its kinetic energy on Te (14% on Te1 and 13% on Te4) and 34% on La (17% on La2 and 17% on La1). Under 40 cm⁻¹ the fit can be off by tens of cm⁻¹, and can hide a weak instability. A mode can be low because its atoms are heavy, so these shares needn't show which atom is held most loosely.", "A separate calculation of its harmonic spectrum, by frozen waves, found no imaginary mode at its own wavevectors."]}, "run_times": {"this_property": ["Drawing of randomly displaced supercells: 1 s on 4 vCPUs (AMD EPYC).", "r²SCAN+rVV10 single point, 182 runs: from 17 s (24 atoms, 24 k-points) to 92 s (40 atoms, 48 k-points) on 16 vCPUs, summing to 2.6 h.", "phono3py and FourPhonon, phonon Boltzmann transport with three-phonon scattering and randomly sampled four-phonon processes, after a fit of force constants to given forces (8 atoms, 1,350 three-phonon q-points): 4.5 min on 16 vCPUs (AMD EPYC).", "Together these used 43 vCPU-hours."]}}